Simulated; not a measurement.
{"formula": "(C4H4N2)(C6H2O2F4)", "space_group": "P-1", "property": "Bader charges", "method": {"name": "r²SCAN+rVV10, with Bader's analysis of the density", "program": "our DFT code", "known_error": "In our tests on over 100 crystals, our DFT code's and VASP's mean charges of an element differed by 0.01 e in the median, and by about 0.3 e at most, in perchlorates, where our DFT code's match a calculation with all the electrons."}, "notes": ["Sites are numbered by element in the order of the structure's list, and are given only where an element's atoms differ by 0.05 e or more.", "A Bader charge is not an oxidation state: in a salt it's usually smaller, and in an alloy it also counts how the atoms share the space.", "Our own script averages the atoms' charges, and gives any maximum of the density on a bond between two like atoms of a non-metal or metalloid to those atoms."], "caution": "The crystal's structure or ground state is in some doubt; see the notes after the results.", "structure": {"cell": {"a": 3.506, "b": 7.533, "c": 9.324, "alpha": 87.4, "beta": 85.11, "gamma": 77.41}, "sites": [["C", "2i", 0.025, 0.3402, 0.4325], ["C", "2i", 0.1061, 0.6428, 0.4236], ["C", "2i", 0.1381, 0.4822, 0.3505], ["C", "2i", 0.3252, 0.1606, 0.943], ["C", "2i", 0.4003, 0.0024, 0.8649], ["H", "2i", 0.1835, 0.2908, 0.8971], ["H", "2i", 0.3174, 0.3475, 0.1716], ["H", "2i", 0.3209, 0.0041, 0.7552], ["O", "2i", 0.2736, 0.4738, 0.2116], ["N", "2i", 0.4253, 0.1572, 0.0782], ["F", "2i", 0.0368, 0.1816, 0.3696], ["F", "2i", 0.213, 0.7857, 0.3526]], "relaxed_in": "r²SCAN+rVV10", "starting_structure": "a measured one from the Crystallography Open Database"}, "values": {"mean_charges_e": {"C": 0.59, "H": 0.3, "O": -1.21, "N": -1.3, "F": -0.68}, "charges_of_unlike_sites_e": {"C1": 0.56, "C2": 0.57, "C3": 0.72, "C4": 0.55, "C5": 0.56, "H1": 0.14, "H2": 0.64, "H3": 0.12}, "mean_basin_volumes_Å3": {"C": 8.2, "H": 4.3, "O": 17.3, "N": 14.5, "F": 14.9}}, "ground_state": {"method": "r²SCAN+rVV10", "program": "our DFT code", "energy_above_hull_meV_per_atom": 352, "magnetic_order": "none"}, "notes_on_the_results": {"notes": ["The basins leave out 3% of the cell, where the density is under 0.001 electrons per bohr³.", "The remaining notes are on the crystal's structure and ground state.", "Its volume ends 8% smaller than in the measured structure from which it began. The calculation leaves out thermal and zero-point expansion.", "In our tests on crystals of molecules, so narrow a gap in r²SCAN+rVV10 was typically 25 to 40% narrower than HSE06's, which may itself be too narrow."]}, "run_times": {"this_property": ["Our DFT code, r²SCAN+rVV10 single point with Bader charges (24 atoms, 176 k-points): 12 s on 16 vCPUs (AMD EPYC)."]}}